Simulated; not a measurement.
{"formula": "Bi2ZnVO6", "space_group": "Cm", "property": "magnetic ground state among collinear orders", "method": {"name": "r²SCAN+U (U = 1 eV on V)", "program": "dft", "known_error": "On oxides and halides with a U in our tests, it told rightly whether a magnet has a net moment or is an antiferromagnet in 158 of 184, missed measured ordered moments by 0.3 μB on average, and gave an order to 10 of 11 that really have none. Its competing phases and elements may have used any of our builds. Put on one zero, their energies agreed within 0.13 meV per atom in nine of ten, but about one magnetic run in fifty ended in another state."}, "notes": ["The moments are spins alone, and a site's is that within a sphere whose radius is about 0.4 of its atom's shortest bond.", "A label such as O2 counts that element's sites, in the structure's order.", "The values with spin–orbit coupling rest on a further run, with no atom moved and the spins started along c. All the others leave it out.", "With spin–orbit coupling a gap in r²SCAN+U is usually too narrow, so it needn't be nearer the real one than the gap without.", "A U can give moments to a compound with one d electron that really has none, as it does the metal SrVO₃, and VO₂, whose ions really pair."], "caution": "Some of these results are doubtful; see the notes after them.", "values": {"magnetic_order": "antiferromagnetic", "kind_of_order_is_decided_in_this_method": true, "net_moment_μB_per_formula_unit": 0.0, "site_moments_μB": {"V": [0.72, -0.72], "O2": [0.07, -0.07]}, "with_spin_orbit": {"sizes_of_spin_moments_μB": {"V": 0.72}}, "without_it_on_the_same_k_points": {"sizes_of_spin_moments_μB": {"V": 0.72}}, "list_of_orders": [{"order": "the ground state's order (spins opposed in all of the V–V pairs at 5.33 Å, none at 6.01 Å, all at 6.05 Å and none at 7.47 Å)", "energy_meV_per_magnetic_atom": -1.5}, {"order": "spins opposed in all of the V–V pairs at 5.33 Å, all at 6.01 Å, none at 6.05 Å and none at 7.47 Å", "energy_meV_per_magnetic_atom": -1.5}, {"order": "spins opposed in half of the V–V pairs at 5.33 Å, all at 6.01 Å, half at 6.05 Å and all at 7.47 Å", "energy_meV_per_magnetic_atom": -1.0}, {"order": "spins opposed in half of the V–V pairs at 5.33 Å, all at 6.01 Å, half at 6.05 Å and none at 7.47 Å", "energy_meV_per_magnetic_atom": -0.9}, {"order": "parallel spins", "energy_meV_per_magnetic_atom": 0}]}, "structure": {"cell": {"a": 7.605, "b": 7.467, "c": 6.011, "beta": 127.64}, "sites": [["Bi", "4b", 0, 0.2367, 0], ["Zn", "2a", 0.0541, 0, 0.5527], ["V", "2a", 0.5629, 0, 0.5966], ["O", "2a", 0.3922, 0, 0.7305], ["O", "2a", 0.3851, 0, 0.2432], ["O", "2a", 0.8702, 0, 0.7045], ["O", "2a", 0.8988, 0, 0.1598], ["O", "4b", 0.1351, 0.2531, 0.7267]], "relaxed_in": "r²SCAN+U (U = 1 eV on V)", "starting_structure": "a calculated one from the Alexandria database"}, "ground_state": {"method": "r²SCAN+U", "program": "dft", "energy_above_hull_meV_per_atom": 28}, "notes_on_the_results": {"notes": ["By their coarse meshes of k-points, the list's energies can be several meV off.", "Spins are opposed in all of the V–V pairs at 5.33 Å and in none at 6.01 Å. The spins form alternating (010) layers, 3.7 Å apart.", "This is the lowest state found from eight collinear starts. The list's distances and energies, per V, are from rougher runs with fewer k-points, on the structure relaxed from parallel spins. With the full k-points, and relaxed only where that promised a gain, this state lies 1.5 meV per V below parallel spins. Relaxing this order promised next to no gain, so its structure is the one to which the parallel start relaxed. The list leaves out further states, from −0.9 up.", "The electrons with a U may settle in several states, and this is the lowest that a search found in this cell."]}}